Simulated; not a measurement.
{"formula": "La3PdSi2", "space_group": "Pnma", "property": "orbital make-up of the electronic states", "method": {"name": "r²SCAN, with Löwdin's projections of the states", "program": "our DFT code", "known_error": "In our tests on 61 crystals, our DFT code and VASP agreed within 0.05 eV on a centre and 1 point on a share nine times in ten, but another choice of orbitals often changes a share by 10 to 60% of itself, and typically moves a centre by 0.1 eV, or by 0.3 for an early metal's d and 0.7 for a metal's p."}, "notes": ["Our DFT code projects the states on free atoms' orbitals, made orthogonal by Löwdin's method, and our own script averages over energy, so counts and shares are approximate.", "A shell's centre is the mean energy of the middle 80% of its filled states, over all its element's atoms, and its marks are the means around their 10% and 90% points. Its count includes its share of the bonds, so a formally empty shell has one too.", "Energies are from the Fermi level, and states are counted down to −12 eV, or −17 for La 5d and Si 3p. A shell may have gaps between its marks, so its centre is a mean and needn't be a level. Weight in a distant band can pull a mark far out, and the centre too.", "Densities of states are of both spins, and are converged to about 5%, except beside narrow peaks and in dips. Those at the Fermi level are averaged over about 0.1 eV, so beside a steep edge they take in its tail.", "The rest of the states lies in shells that aren't named, such as most elements' outer s, or in no orbital, as between the atoms. Most metals' empty p shells aren't projected on, so their neighbours' counts and shares take in part of that weight.", "The d shell of La is wide enough to take in part of the neighbours' states, so its weight in the filled states and at the Fermi level can be too high.", "The f shell of La is empty in the free atom, so its count is mixed in from other states, and its weight in the filled states and at the Fermi level depends much on the projection."], "caution": "The crystal's structure or ground state is in some doubt; see the notes after the results.", "structure": {"cell": {"a": 12.065, "b": 4.433, "c": 12.104}, "sites": [["La", "4c", 0.0578, 0.25, 0.1285], ["La", "4c", 0.2132, 0.25, 0.8075], ["La", "4c", 0.3798, 0.25, 0.0575], ["Pd", "4c", 0.1259, 0.25, 0.3715], ["Si", "4c", 0.3062, 0.25, 0.4949], ["Si", "4c", 0.4761, 0.25, 0.8132]], "relaxed_in": "r²SCAN", "starting_structure": "a calculated one from the Alexandria database"}, "values": {"filled_shells": {"La 5d": {"electrons_per_atom": 2.0, "centre_eV": -1.97, "lower_mark_eV": -5.8, "upper_mark_eV": -0.4}, "La 4f": {"electrons_per_atom": 0.2, "centre_eV": -1.5, "lower_mark_eV": -4.4, "upper_mark_eV": -0.3}, "Pd 4d": {"electrons_per_atom": 9.2, "centre_eV": -3.65, "lower_mark_eV": -4.3, "upper_mark_eV": -2.3}, "Si 3p": {"electrons_per_atom": 3.0, "centre_eV": -1.74, "lower_mark_eV": -3.8, "upper_mark_eV": -0.6}}, "states_at_the_fermi_level_per_eV_per_atom": 0.45, "mean_states_per_eV_per_atom_in_ranges_from_the_fermi_level": {"−1.5 to 0 eV": 0.81, "−0.3 to 0 eV": 0.49, "0 to 0.3 eV": 0.68, "0 to 1.5 eV": 0.82}, "shares_at_the_fermi_level_percent": {"La 5d": 64, "Si 3p": 15, "La 4f": 6, "Pd 4d": 4, "the rest": 11}, "states_at_the_fermi_level_per_eV_per_atom_of_its_element": {"La 5d": 0.58, "La 4f": 0.052, "Pd 4d": 0.12, "Si 3p": 0.2}}, "ground_state": {"method": "r²SCAN", "program": "our DFT code", "energy_above_hull_meV_per_atom": 1, "magnetic_order": "ferromagnetic", "kind_of_order_is_decided_in_this_method": false}, "notes_on_the_results": {"notes": ["Within 1.5 eV of the Fermi level the density of states, per eV and atom and averaged over about 0.1 eV, is highest (1.25) at −1.20 eV. It stays above half of that from −1.83 to −0.63 eV, which reaches beyond those 1.5 eV. Within 1.5 eV of the Fermi level it is lowest (0.41) at −0.45 eV.", "The remaining notes are on the crystal's structure and ground state.", "The magnetic order is undecided, since a rougher run with opposed spins, which are slight within the atomic spheres, ended near or below parallel spins and wasn't followed up. DFT often gives a metal weak moments that the real one lacks, so this one's may not be real."]}, "run_times": {"this_property": ["Our DFT code, r²SCAN single point with density of states (24 atoms, 72 k-points, 540-point k-mesh for the density of states, spin-polarised): 13 min on 16 vCPUs (AMD EPYC)."]}}